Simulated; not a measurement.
{"formula": "InSbS3", "space_group": "Pnma", "property": "point defect", "of": {"defect": "V on In's site"}, "method": {"name": "HSE06 supercell at one k-point, with the atoms relaxed from where r²SCAN+rVV10 left them after a search in PBEsol, and corrected for its size, with r²SCAN+rVV10's changes of energy in a larger supercell of 120 atoms", "program": "VASP 6.6.1, with our DFT code for the band gap and the permittivities, and pydefect 0.10.1 for the correction", "known_error": "Twelve levels of V to Ni in five semiconductors, none an oxide or halide, lay 0.2 eV too near the valence band on average and up to 0.75; those tests had no larger supercell and no relaxation in the hybrid."}, "notes": ["Charges from +2 to −2 were calculated, in a supercell of 60 atoms whose images lie 10.1 Å apart. There, at one mean-value k-point, away from Γ, VASP relaxed 36 defect structures with PBEsol, and then, with r²SCAN+rVV10, the best at each charge that the defect held. A relaxation stops, often at its first step in the second functional, once it is predicted to gain under 4 meV more in the first or 8 meV in the second, and that gain is counted. One that runs out of steps may have up to 50 meV left. The size correction (after Kumagai and Oba) uses a static permittivity of 16 to 37 by axis.", "Only the nearest neighbours are listed, so longer bonds may be left out.", "The remaining notes are on the crystal's structure and ground state.", "The gap in r²SCAN+rVV10 is typically 20 to 30% too narrow, by our tests."], "caution": "Some of these results are doubtful; see the notes after them.", "structure": {"cell": {"a": 9.325, "b": 3.824, "c": 13.277}, "sites": [["In", "4c", 0.1526, 0.25, 0.0438], ["Sb", "4c", 0.0268, 0.25, 0.6505], ["S", "4c", 0.001, 0.25, 0.8833], ["S", "4c", 0.1587, 0.25, 0.484], ["S", "4c", 0.3094, 0.25, 0.2082]], "relaxed_in": "r²SCAN+rVV10", "starting_structure": "a calculated one from the Materials Project"}, "values": {"host_band_gap_eV": 2.15, "stable_charges": [2, 1, 0, -1], "transition_levels": [{"charges": "+2/+1", "above_valence_band_eV": 0.08, "below_conduction_band_eV": 2.07}, {"charges": "+1/0", "above_valence_band_eV": 0.36, "below_conduction_band_eV": 1.79}, {"charges": "0/-1", "above_valence_band_eV": 1.53, "below_conduction_band_eV": 0.61}], "capture_of_a_carrier": {"charge_before": -1, "captures": "hole", "zero_phonon_line_eV": 1.53, "relaxation_energy_eV": 0.33, "mean_phonon_energy_meV": 30, "huang_rhys_factor": 10.9, "classical_barrier_to_nonradiative_capture_eV": 1.09, "emission_peak_if_radiative_eV": 1.2, "emission_width_at_300_K_eV": 0.33}}, "ground_state": {"method": "r²SCAN+rVV10", "program": "our DFT code", "energy_above_hull_meV_per_atom": 0, "magnetic_order": "none"}, "notes_on_the_results": {"notes": ["VASP then relaxed the perfect cell and four of the defect's structures in HSE06, on the same lattice but without dispersion forces. The perfect cell's atoms moved by up to 0.05 Å, which gained 0.19 eV, and the defect's structures were given the same moves beforehand. The valence-band top is the perfect cell's highest level, moved by r²SCAN's step from its k-point to the true top. The gap of 2.15 eV is HSE06's by our DFT code on r²SCAN's structure, plus the 0.01 eV by which relaxing widened it at the cell's k-point. These values leave out spin–orbit coupling, which narrows the ground state's gap by 0.03 eV.", "With r²SCAN+rVV10, VASP also relaxed the states that are stable or nearly so in a larger supercell, of 120 atoms whose images lie 14.8 Å apart, and corrected them likewise. That changed their energies by −0.16 eV at +2, −0.10 eV at +1, −0.09 eV at 0 and −0.11 eV at −1. HSE06 wasn't run in that cell, and its energies at those charges are given the same changes.", "As the Fermi level rises through the gap, the defect's charge goes from +2 to +1, then 0, then −1. (+2/+1) lies 0.08 eV above the valence-band top and 2.07 eV below the conduction-band bottom. (+1/0) lies 0.36 eV above the valence-band top and 1.79 eV below the conduction-band bottom. (0/−1) lies 1.53 eV above the valence-band top and 0.61 eV below the conduction-band bottom.", "Counting from the valence-band top, the study from r²SCAN+rVV10's energies, in HSE06's gap of 2.14 eV on r²SCAN's structure, has (+2/+1) at 0.57 eV; (+1/0) at 0.74 eV; (0/−1) at 1.54 eV.", "At a charge of +2, it has 6 S at 2.12 to 2.68 Å, where In had 6 S at 2.54 to 2.73 Å. At a charge of +1, with one unpaired electron and 80% of the atoms' spin on one V, it has 6 S at 2.26 to 2.67 Å, where In had 6 S at 2.54 to 2.73 Å. At a charge of 0, with two unpaired electrons and 89% of the atoms' spin on one V, it has 6 S at 2.44 to 2.58 Å, where In had 6 S at 2.54 to 2.73 Å. At a charge of −1, with three unpaired electrons and 90% of the atoms' spin on one V, it has 6 S at 2.49 to 2.61 Å, where In had 6 S at 2.54 to 2.73 Å.", "The defect's own relaxation in HSE06 gained 0.04 eV at +2, 0.02 eV at +1, 0.02 eV at 0 and 0.02 eV at −1.", "At a charge of −1 the defect can capture a hole from the valence-band top, which frees 1.53 eV. The atoms then move, by 2.3 amu^½ Å in mass-weighted distance, and give 0.33 eV to phonons, so the emission peaks at 1.20 eV. Of that relaxation, 0.15 eV is the correction for the cell's size, mostly for the ions' polarisation beyond it. The motion and its forces are only those within the cell. By the forces that set off that motion, the phonons' mean energy is 30 meV, and so the Huang–Rhys factor is 11. That makes the band 0.24 eV wide at half its height in the cold, and 0.33 eV at 300 K. The two states' parabolas cross 1.1 eV up, which is the classical barrier to capture without light. Any error in HSE06's gap passes into these energies. Stiff modes rule the phonons' mean energy, so the Huang–Rhys factor is a lower bound. This isn't the light of a transition within V's own d or f shells, which wasn't calculated. In our one test, HSE06 put the emission of C in GaN 0.6 eV too low.", "Where V has a partly filled d or f shell, its levels are less sure, since its starting structures and spins are r²SCAN's, and a hybrid too can misplace such a shell. That near the valence-band top, and at so high a charge, (+2/+1) may not lie in the gap at all, given the error of the correction for the cell's size.", "The remaining notes are on the crystal's structure and ground state.", "Learned potentials relaxed some other structures of this formula and put them higher, and DFT didn't calculate them, so one may still be lower."]}, "run_times": {"this_property": ["Our DFT code, r²SCAN single point, 2 runs (20 atoms): 11 s (20 k-points) and 27 s (84 k-points) on 4 vCPUs (AMD EPYC).", "Our DFT code, r²SCAN single point with band energies, 2 runs (20 atoms, 20 k-points): 8 s (bands at 24 k-points) and 14 s (bands at 67 k-points) on 16 vCPUs (AMD EPYC).", "Our DFT code, r²SCAN single point with band energies (20 atoms, 48 k-points, bands at 4 k-points): 20 s on 4 vCPUs (AMD EPYC).", "Our DFT code, HSE06 single point with band energies (20 atoms, 24 k-points, bands at 7 k-points): 4.7 min on 16 vCPUs (AMD EPYC).", "Our DFT code, r²SCAN DFPT Γ-point phonons, permittivity and Born charges with their ground state (20 atoms, 36 k-points, further k-points of its own for the field's response): 95 s on 16 vCPUs (AMD EPYC).", "pydefect, finite-size charge corrections, 34 runs: 2 to 3 s each on 4 vCPUs, summing to 82 s.", "Its runs, timed or not, include those on the perfect crystal, and the semilocal search for the defect's structures."]}}